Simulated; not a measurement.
{"formula": "Sr2IrCuN", "space_group": "P4/mmm", "property": "Mössbauer parameters", "of": {"nucleus": "193Ir"}, "method": {"name": "r²SCAN", "program": "dft", "known_error": "These runs use's own PAW data, which differ from the ground state's."}, "notes": ["Spin–orbit coupling is left out, which can move the gradients at and beside Ir. In our tests it moved some heavy elements' by next to nothing, and Bi's in Bi₂Se₃ by over half."], "values": {"sites": {"Ir": {"isomer_shift_mm_per_s": 1.61, "quadrupole_splitting_mm_per_s": -8.61, "Vzz_1e21_V_per_m2": -55.8, "asymmetry": 0, "Vzz_axis": "along c (towards a neighbouring N)"}}}, "structure": {"cell": {"a": 5.373, "c": 3.759}, "sites": [["Sr", "2e", 0, 0.5, 0.5], ["Ir", "1a", 0, 0, 0], ["Cu", "1c", 0.5, 0.5, 0], ["N", "1b", 0, 0, 0.5]], "relaxed_in": "r²SCAN", "starting_structure": "a calculated one from the Alexandria database"}, "ground_state": {"method": "r²SCAN", "program": "dft", "energy_above_hull_meV_per_atom": 47, "magnetic_order": "none"}, "notes_on_the_results": {"notes": ["The parameters are for atoms at rest. Velocities are for the γ ray of 73 keV. The splitting has the sign of eQVzz, for the ground level's tabulated quadrupole moment Q of +751 mb (Stone, IAEA, INDC(NDS)-0833, 2021).", "By Löwdin's projections in the DFT code, Ir's d orbitals hold 7.76 electrons, and dxy + dx²−y² − (dxz + dyz)/2 − dz² is +0.91, with z along the axis of Vzz. These counts move charge from anions to cations, so they compare only between sites with like neighbours, and to about 0.03 electron. A positive imbalance makes Vzz more positive, but uneven p orbitals, which aren't counted, often outweigh it.", "The isomer shift is against Ir metal, from the density at the nucleus by a straight line that is fitted to the measured shifts of 7 sites. So few sites make the known error itself unsure, and five of them are complex ions, which we calculated in salts of our own choice."]}, "run_times": {"this_property": ["r²SCAN single point with electric field gradients (5 atoms, 3,630 k-points): 61 s on 4 vCPUs (Intel Xeon).", "r²SCAN single point with electric field gradients on a coarser k-mesh as a check (5 atoms, 1,764 k-points): 13 s on 4 vCPUs (Intel Xeon).", "r²SCAN single point (5 atoms, 784 k-points): 16 s on 4 vCPUs (AMD EPYC).", "Together these used 6.0 vCPU-minutes."]}}